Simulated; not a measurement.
{"formula": "Na2ZnSn2S6", "space_group": "Fdd2", "property": "band gap under pressure", "method": {"name": "r²SCAN+rVV10, from cells of slightly less and more volume with the shape and atoms relaxed, at 0 K", "program": "dft", "known_error": "In our tests of r²SCAN on nine mostly stiff crystals without moments, the gap's dE/d ln V was on average 1.0 eV from the measured one and its dE/dP 7 meV per GPa, though a soft crystal's error per GPa can be many times that."}, "notes": ["The slopes leave out spin–orbit coupling, which can change them.", "The remaining notes are on the crystal's structure and ground state.", "The gap in r²SCAN+rVV10 is typically 20 to 30% too narrow, by our tests."], "structure": {"cell": {"a": 13.008, "b": 23.448, "c": 7.241}, "sites": [["Na", "16b", 0.0785, 0.2005, 0], ["Zn", "8a", 0, 0, 0.2376], ["Sn", "16b", 0.1225, 0.1111, 0.5143], ["S", "16b", 0.0372, 0.4208, 0.5545], ["S", "16b", 0.0547, 0.3629, 0.0762], ["S", "16b", 0.1044, 0.2648, 0.6724]], "relaxed_in": "r²SCAN+rVV10", "starting_structure": "a measured one from the Crystallography Open Database"}, "values": {"gap_slope_with_pressure_meV_per_GPa": 36.2, "gap_slope_with_log_volume_eV": -1.01, "least_direct_gap_slope_with_log_volume_eV": -1.01, "hydrostatic_bulk_modulus_GPa": 27.8}, "ground_state": {"method": "r²SCAN+rVV10", "program": "dft", "energy_above_hull_meV_per_atom": 45, "band_gap_eV": 2.18, "band_gap_with_spin_orbit_eV": 2.18, "magnetic_order": "none"}, "notes_on_the_results": {"notes": ["With 2% less and more volume (steps of 0.02 in ln V), and the shape and atoms relaxed, the pressure changes by +0.59 and −0.53 GPa, which is a bulk modulus of 27.8 GPa. Each 1% of volume changes a by 0.19%, b by 0.36% and c by 0.45%.", "The r²SCAN+rVV10 gap changes by +20 meV when squeezed and by −21 meV when stretched, so dE/d ln V is −1.01 eV and dE/dP is 36.2 meV per GPa.", "The gap stays direct, so the least direct gap has nearly the same slope."]}, "run_times": {"this_property": ["r²SCAN+rVV10 relaxation in a fixed cell, 6 runs (22 atoms, 75 k-points): from 25 s (3 steps) to 45 s (6 steps) on 16 vCPUs (AMD EPYC), summing to 3.2 min.", "r²SCAN+rVV10 single point with band energies, 3 runs (22 atoms, 20 k-points, bands at 22 k-points): 12 to 15 s each on 16 vCPUs (AMD EPYC), summing to 40 s.", "Together these used 62 vCPU-minutes."]}}